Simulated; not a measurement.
{"material": "rutile TiO₂ with 1 Al for Ti and 1 F for O in 8 formula units, in the lowest arrangement found, as a (001) film at 0% biaxial strain", "wanted": "its permittivity, soft modes and gap, as a capacitor's dielectric", "series": ["rutile TiO₂ with 1 Al for Ti in 8 formula units, made neutral, in the lowest arrangement found, as a (001) film at 0% biaxial strain: what makes it neutral changes", "rutile TiO₂ with 1 Al for Ti and 1 F for O in 8 formula units, in the lowest arrangement found, as a (hkl) film at 0% biaxial strain: the film's plane changes", "rutile TiO₂ with 1 Al for Ti and 1 F for O in 8 formula units, in the lowest arrangement found, as a (001) film under biaxial strain: the strain changes"], "method": "Plane-wave PAW DFT in VASP 6.6.1 (a patched build, r10), at 0 K and without spin, in a neutral periodic cell, Ti₇AlO₁₅F. It has a cutoff of 600 eV, mostly the GW potentials, a correction for Pulay stress, and 16 k-points, moved a quarter of a step off Γ. The learned potential PET-MAD relaxed all 5 distinct arrangements of the added and missing atoms, and the film keeps the stress-free cell's. It then searched for distortions from 33 shaken starts, and PBEsol relaxed its lowest minimum. The arrangements had two searches, of which the second and longer favoured symmetric ones, and replaced the first only if PBEsol put it 3 meV per formula unit lower. Each functional relaxed the atoms and the lattice itself, and went on downhill wherever a vibration at Γ was unstable, alone or with a strain, whose stiffness was taken from the learned potential. So only distortions with this cell's period were tried. The film is a bulk cell with no surfaces, which can stretch and shear out of its plane. Its strain is counted from the stress-free cell's lattice in the same functional, with the shear that its dopants' order gives it, and is positive in tension. Force constants are by central differences: along all 69 directions in PBEsol, and along the soft and polar ones (11 in r²SCAN+rVV10 and 12 in the LDA) in the others, with PBEsol's between the rest. Optical permittivities and Born charges are by perturbation theory, which VASP doesn't have for meta-GGAs. So each permittivity that is labelled r²SCAN+rVV10 has that functional's structure and forces, but PBEsol's optical part and Born charges on that structure. For fields of 1 MV/cm, the atoms are relaxed at fixed strain under the field's forces on their zero-field Born charges, with the symmetry that the field leaves. Gaps are on a finer mesh through Γ. A hybrid's is for the r²SCAN+rVV10 structure, as PBEsol's gap there plus the hybrid's change from it on a coarse mesh. The dielectric-dependent hybrid is PBE0 with its share of exact exchange set to 1 over PBEsol's mean optical permittivity there.", "definitions": "Permittivities are relative and at fixed strain, for one domain with classical ions at 0 K, and have no part from moving walls, hopping defects or carriers. a, b and c are the conventional axes of the ideal rutile structure, as this cell deforms them. Where it shears them, values along a, b and c are along the three perpendicular directions that lie nearest to them. A mean is a third of the trace. A numerical range is for every force constant being 0.1 eV/Å² stiffer or softer, and a permittivity is given as over a value where a direction that carries a dipole is too flat to resolve. The permittivity between two fields is the change in electric displacement over the change in field, each applied to the relaxed cell. An axis's soft mode is the lowest transverse vibration that gives at least a tenth of the ions' permittivity along it, or else the one that gives most. Where several give about a tenth, a slight change in the forces can change which that is. Even with no strain, a film's plane can split equal vibrations, and so their share. A negative frequency is an imaginary one. A polar distortion is one that allows a polarisation which the ions on their ideal sites wouldn't, and may be only a dopant's off-centring. Shifts are from the nearest ideal sites, less the anions' mean shift. Their polarisation has no part from the electrons, and includes that of the atoms that move around a dopant or vacancy, which isn't ferroelectricity. Space groups hold within 0.012 Å, and coordinations are Hoppe's effective ones. A cell's framework is the bonds of the cations on Ti's sites, up to 1.3 times each one's mean length. The cell counts as its phase while it keeps most of the ideal framework's bonds, gains few others, and keeps roughly its shape, so it may be tilted, distorted, or rebuilt around a dopant.", "known_errors": ["Against measurements, where the first method is judged by marks that were set beforehand. In these checks alone, a cell with any polar distortion counts as having a 1/ε of 0, since none of the measured crystals is ferroelectric.", "1/ε of rutile, anatase, SnO₂ and GeO₂ at room temperature, in r²SCAN+rVV10, PBEsol and the LDA: 7 values are off by a mean 27%, 31% and 21%, or with signs −23%, −31% and −19% (mark 20%). That misses.", "1/ε of rutile, titanates and BaZrO₃ under 50 K, in r²SCAN+rVV10, PBEsol and the LDA: 6 values are off by a mean 32%, 49% and 31%, or with signs −27%, −49% and −2.7% (mark 20%). That misses.", "1/ε between undoped oxides or their axes, in r²SCAN+rVV10, PBEsol and the LDA: 20 changes are off by 23%, 24% and 26% of their mean size (mark 50%); the sign is right in 20, 20 and 20 of 20 (mark 80%). That passes. Scored again afterwards, with each polar cell's own permittivity: 20 changes are off by 24%, 26% and 26% of their mean size; the sign is right in 20, 19 and 20 of 20.", "1/ε with doping or alloying, in rutile, perovskites and MgO, where Al in rutile has only a sign, in r²SCAN+rVV10, PBEsol and the LDA: 7 changes are off by 132%, 122% and 136% of their mean size (mark 50%); the sign is right in 8, 5 and 7 of 10 (mark 80%). That misses. Scored again afterwards, with each polar cell's own permittivity: 7 changes are off by 62%, 72% and 63% of their mean size; the sign is right in 8, 6 and 7 of 10.", "Anatase's soft mode under strain, with no measurement on strained rutile, in r²SCAN+rVV10, PBEsol and the LDA: 3 changes are off by 113%, 121% and 62% of their mean size (mark 50%); the sign is right in 3, 3 and 3 of 3 (mark 100%). That misses.", "SrTiO₃'s permittivity between ±1 MV/cm at room temperature, from a fit that is probably extrapolated, and which of two directions in rutile a field lowers more, in r²SCAN+rVV10, PBEsol and the LDA: 1 value is off by 39%, 54% and 17%, or with signs 39%, 54% and 17% (mark 30%); the sign is right in 1, 1 and 1 of 1 (mark 100%). That misses.", "Undoped oxides' soft modes at room temperature, in r²SCAN+rVV10, PBEsol and the LDA: 11 values are off by a mean 17%, 27% and 15%, or with signs −14%, −27% and −9% (mark 15%). That misses.", "Lattice constants from rutile to RuO₂, IrO₂ and SnO₂, in r²SCAN+rVV10, PBEsol and the LDA: 6 changes are off by 10%, 17% and 16% of their mean size (mark 20%); the sign is right in 6, 6 and 6 of 6 (mark 100%). That passes.", "Undoped oxides' lattice constants at room temperature, in r²SCAN+rVV10, PBEsol and the LDA: 12 values are off by a mean 0.2%, 0.3% and 1.2%, or with signs −0.2%, −0.3% and −1.2% (mark 0.5%). That passes.", "Undoped oxides' optical permittivity, which for the first method is PBEsol's on its structure, in r²SCAN+rVV10, PBEsol and the LDA: 7 values are off by a mean 15%, 16% and 15%, or with signs 15%, 16% and 15% (mark 10%). That misses.", "Undoped oxides' gaps, mostly optical ones, in HSE06, the dielectric-dependent hybrid, r²SCAN+rVV10, PBEsol and the LDA: 18 values are off by a mean 8%, 6%, 29%, 42% and 40%, or with signs −2.6%, 3.0%, −29%, −42% and −40% (mark 10%); 11 changes are off by 38%, 20%, 38%, 48% and 43% of their mean size (mark 50%); the sign is right in 10, 11, 10, 9 and 10 of 11 (mark 80%). That passes.", "Undoped rutile TiO₂ is much too soft here. Its permittivity in r²SCAN+rVV10 is about 270 along a and 440 along c, against a measured 90 and 167 at room temperature, and 115 and 251 at 4 K (Samara and Peercy). So it probably turns polar too readily with strain or dopants. In PBEsol even the stress-free crystal distorts, by its vibration at (½, ½, ¼), which the real one doesn't.", "A ferroelectric cell's permittivity is that of one frozen domain. So a dopant or strain that makes it more polar can lower it here, and yet raise it at room temperature, by bringing the Curie point nearer. No such permittivity has a check against measurements.", "A finer k-mesh moved a soft mode's force constant by up to 0.1 eV/Å² in rutile, anatase and SrTiO₃, which is about 3% of a permittivity of 100, and 30% of one of 1,000. Equivalent axes can differ by as much. Four cases were repeated whole on finer meshes, which moved their gaps by under 1%.", "In the first 63 repeats in Quantum ESPRESSO, with other potentials, PBEsol's 1/ε differed by a median 3%. Soft crystals differed more: KTaO₃'s permittivity was about 330 here and 2,500 there, and BaO's 109 and 75.", "A doped cell is one arrangement, and not an average over them. So the arrangement, and the cell's shape, can decide the sign of a change, and of a trend with the share.", "The learned potential slightly favours polar forms. Of the first 135 cells that were searched again from another seed, two ended lower, by 1 and 4 meV per formula unit. "], "doubts": ["Some of these results are doubtful; see the notes after them."], "static_permittivity_normal_to_the_film": {"r²SCAN+rVV10": 117, "PBEsol": 169, "LDA": 114}, "static_permittivity_along_a_b_c": {"r²SCAN+rVV10": [77.1, 77.1, 117], "PBEsol": [83.8, 83.8, 168], "LDA": [85.2, 85.2, 114]}, "mean_static_permittivity": {"r²SCAN+rVV10": 90.4, "PBEsol": 112, "LDA": 94.8}, "principal_static_permittivities": {"r²SCAN+rVV10": [70.9, 79.6, 121], "PBEsol": [81.1, 83.5, 172], "LDA": [69.2, 93.9, 121]}, "optical_permittivity_along_a_b_c": {"PBEsol on the r²SCAN+rVV10 structure": [6.31, 6.31, 7.38], "PBEsol": [6.25, 6.25, 7.35], "LDA": [6.39, 6.39, 7.45]}, "normal to the film": {"static_permittivity's_numerical_range": {"r²SCAN+rVV10": [113, 122], "PBEsol": [159, 179], "LDA": [110, 118]}, "permittivity_between_fields_of_±1_MV_per_cm": {"r²SCAN+rVV10": 111, "PBEsol": 144, "LDA": 108}, "polarisation_gained_in_each_field_uC_per_cm2": {"r²SCAN+rVV10": [9.14, 10.32], "PBEsol": [11.82, 13.52], "LDA": [9.15, 9.83]}, "energy_stored_in_each_field_J_per_cm3": {"r²SCAN+rVV10": [4.32, 5.08], "PBEsol": [5.36, 6.32], "LDA": [4.37, 4.83]}}, "soft_mode_along_a_b_c_per_cm": {"r²SCAN+rVV10": [99, 99, 119], "PBEsol": [91, 91, 91], "LDA": [67, 67, 122]}, "its_share_of_the_ions'_permittivity": {"r²SCAN+rVV10": [0.14, 0.14, 0.64], "PBEsol": [0.12, 0.12, 0.12], "LDA": [0.18, 0.18, 0.62]}, "the_cell's_lowest_and_highest_optical_vibration_per_cm": {"PBEsol": [63, 810]}, "gap_eV": {"r²SCAN+rVV10": 2.43, "PBEsol": 2.07, "LDA": 2.04, "HSE06": 3.65, "dielectric-dependent hybrid": 3.45}, "dielectric-dependent_hybrid's_share_of_exact_exchange": 0.15, "space_group": {"r²SCAN+rVV10": "Cm, whose arrangement is itself polar", "PBEsol": "Cm, whose arrangement is itself polar", "LDA": "Cm, whose arrangement is itself polar"}, "a_b_c_A": {"r²SCAN+rVV10": [4.571, 4.571, 2.943], "PBEsol": [4.583, 4.583, 2.935], "LDA": [4.537, 4.537, 2.914]}, "angles_deg": {"r²SCAN+rVV10": [89.9, 89.9, 89.1], "PBEsol": [89.9, 89.9, 89.0], "LDA": [89.9, 89.9, 89.2]}, "volume_per_formula_unit_A3": {"r²SCAN+rVV10": 30.74, "PBEsol": 30.81, "LDA": 30.0}, "mean_polar_shift_of_Ti_along_a_b_c_A": {"r²SCAN+rVV10": [-0.013, -0.013, -0.052], "PBEsol": [-0.015, -0.015, -0.057], "LDA": [-0.007, -0.007, -0.052]}, "polarisation_of_the_ions'_shifts_by_formal_charges_uC_per_cm2": {"r²SCAN+rVV10": 9.2, "PBEsol": 10.3, "LDA": 9.0}, "as_a_film": {"normal_along_a_b_c": [0.0, 0.0, 1.0], "mean_stress_in_the_plane_GPa": {"r²SCAN+rVV10": 0.0, "PBEsol": 0.0, "LDA": 0.0}, "energy_over_the_stress-free_cell_meV_per_formula_unit": {"r²SCAN+rVV10": 0.0, "PBEsol": 0.0, "LDA": 0.0}}, "what_explains_them_in_r²SCAN+rVV10": {"by_element": {"Al": {"mean_bond_A": 1.902, "shortest_bond_A": 1.882, "coordination": 6.0, "largest_shift_A": 0.03, "mean_PBEsol_born_charge_along_a_b_c_e": [3.59, 3.59, 3.85]}, "Ti": {"mean_bond_A": 1.94, "shortest_bond_A": 1.793, "coordination": 5.7, "largest_shift_A": 0.22, "mean_PBEsol_born_charge_along_a_b_c_e": [5.77, 5.77, 6.9]}, "O": {"largest_shift_A": 0.08, "mean_PBEsol_born_charge_along_a_b_c_e": [-2.83, -2.83, -3.37]}, "F": {"largest_shift_A": 0.09, "mean_PBEsol_born_charge_along_a_b_c_e": [-1.57, -1.57, -1.69]}}, "framework's_bonds": {"ideal": 48, "lost": 0, "new": 0}, "valence_edge": {"over_the_mean_potential_at_the_oxygen_cores_eV": 122.7, "elements'_shares": {"O": 0.96}}, "conduction_edge": {"over_the_mean_potential_at_the_oxygen_cores_eV": 125.14, "elements'_shares": {"Ti": 0.93, "O": 0.06}}}, "changes": {"from": "rutile TiO₂ with 1 Al for Ti and 1 F for O in 8 formula units, in the lowest arrangement found, stress-free", "1000 over the mean static permittivity": {"r²SCAN+rVV10": 0.1, "PBEsol": 0.0, "LDA": 0.0, "methods_agree_on_the_sign": "too close to tell"}, "the gap, in eV": {"r²SCAN+rVV10": 0.0, "PBEsol": 0.0, "LDA": 0.0, "HSE06": 0.0, "dielectric-dependent hybrid": 0.0, "methods_agree_on_the_sign": "too close to tell"}}, "r²SCAN+rVV10_structure": {"cell_A": [[4.605, 4.605, 0.004], [4.536, -4.536, 0.0], [-4.573, -0.037, -5.888]], "fractional_positions": {"Al": "0.3706 0.8718 0.7436", "Ti": "0.1200 0.6337 0.2675; 0.8899 0.3848 0.7696; 0.2396 0.2509 0.5017; 0.6215 0.1357 0.2714; 0.0334 0.9984 0.9969; 0.7348 0.7486 0.4971; 0.4952 0.4955 0.9910", "O": "0.3755 0.1744 0.7478; 0.3755 0.5734 0.7478; 0.0571 0.7525 0.5050; 0.4463 0.7525 0.5050; 0.1216 0.3168 0.2447; 0.1216 0.9280 0.2447; 0.1980 0.5003 0.0006; 0.8754 0.0708 0.7501; 0.8754 0.6793 0.7501; 0.5520 0.2493 0.4987; 0.9432 0.2492 0.4983; 0.6256 0.4260 0.2472; 0.3113 0.9954 0.9909; 0.6256 0.8213 0.2472; 0.8054 0.5004 0.0008", "F": "0.6855 0.9910 0.9821"}}, "notes_on_the_results": {"doubts": ["In PBEsol the cell is polar, so its permittivity may be a frozen ferroelectric's, and far from that at room temperature."]}, "run_times": ["a search with the learned potential PET-MAD, 2 runs (24 atoms): 67 to 152 s each on 16 vCPUs (AMD EPYC).", "a search with the learned potential PET-MAD (24 atoms): 161 s on 32 vCPUs (AMD EPYC).", "PBEsol relaxation in VASP, 7 runs (24 atoms): 228 to 398 s each on 16 vCPUs (AMD EPYC, Intel Xeon).", "PBEsol forces on displaced atoms in VASP, 16 runs (24 atoms): 637 to 1,081 s each on 16 vCPUs (AMD EPYC, Intel Xeon).", "r²SCAN+rVV10 relaxation in VASP, 2 runs (24 atoms): 692 to 1,019 s each on 16 vCPUs (AMD EPYC).", "PBEsol permittivity and Born charges by perturbation theory in VASP, 3 runs (24 atoms): 802 to 866 s each on 16 vCPUs (AMD EPYC, Intel Xeon).", "r²SCAN+rVV10 forces on displaced atoms in VASP, 8 runs (24 atoms): 552 to 1,068 s each on 16 vCPUs (AMD EPYC, Intel Xeon).", "r²SCAN+rVV10 relaxation under constant forces in VASP, 2 runs (24 atoms): 975 to 1,083 s each on 16 vCPUs (AMD EPYC).", "r²SCAN+rVV10 levels on a fine mesh in VASP (24 atoms): 368 s on 16 vCPUs (Intel Xeon).", "PBEsol relaxation under constant forces in VASP, 2 runs (24 atoms): 337 to 371 s each on 16 vCPUs (AMD EPYC).", "PBEsol levels on a fine mesh in VASP, 3 runs (24 atoms): 240 to 286 s each on 16 vCPUs (AMD EPYC).", "LDA relaxation in VASP, 2 runs (24 atoms): 186 to 398 s each on 16 vCPUs (AMD EPYC, Intel Xeon).", "LDA forces on displaced atoms in VASP, 6 runs (24 atoms): 154 to 544 s each on 16 vCPUs (AMD EPYC, Intel Xeon).", "LDA permittivity and Born charges by perturbation theory in VASP (24 atoms): 930 s on 16 vCPUs (AMD EPYC).", "LDA relaxation under constant forces in VASP, 2 runs (24 atoms): 164 to 210 s each on 16 vCPUs (AMD EPYC).", "LDA levels on a fine mesh in VASP (24 atoms): 174 s on 16 vCPUs (Intel Xeon).", "HSE06 single point in VASP, 2 runs (24 atoms): 399 to 615 s each on 32 vCPUs (Intel Xeon).", "dielectric-dependent hybrid single point in VASP (24 atoms): 449 s on 32 vCPUs (AMD EPYC)."]}